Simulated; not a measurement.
{"formula": "C9H14Br4", "space_group": "P-1", "property": "refractive index and optical absorption", "method": {"name": "r²SCAN+rVV10 by independent particles, moved to HSE06's gap, without excitons, local fields, phonons or spin–orbit coupling", "program": "dft", "known_error": "In our tests on three crystals of molecules or rare-gas atoms the refractive index was 6 to 9% too high, partly because their relaxed cells are denser than the measured ones."}, "notes": ["Local fields, which are strong in a molecule or a molecular ion, would lower the index most along its bonds, and can halve the birefringence.", "The onsets rest on HSE06's gap, which is too narrow in such crystals, and leave out excitons, which lower a real edge and so take back much of that error, or reverse it. In our two tests, that gap lay 0.3 and 0.4 eV above the measured edge of absorption.", "The remaining notes are on the crystal's structure and ground state.", "In a crystal of molecules, the gap in r²SCAN+rVV10 was typically 35 to 45% narrower than by G₀W₀ in our tests."], "structure": {"cell": {"a": 7.52, "b": 8.862, "c": 9.389, "alpha": 88.62, "beta": 78.05, "gamma": 72.77}, "sites": [["C", "2i", 0.06, 0.4067, 0.1916], ["C", "2i", 0.0918, 0.1128, 0.1318], ["C", "2i", 0.1276, 0.2682, 0.0828], ["C", "2i", 0.1349, 0.3881, 0.3311], ["C", "2i", 0.1875, 0.8567, 0.26], ["C", "2i", 0.1982, 0.0261, 0.2476], ["C", "2i", 0.3533, 0.325, 0.3041], ["C", "2i", 0.4069, 0.0294, 0.223], ["C", "2i", 0.4393, 0.1482, 0.3228], ["H", "2i", 0.0611, 0.8663, 0.8292], ["H", "2i", 0.0617, 0.3038, -0.0107], ["H", "2i", 0.0702, 0.3134, 0.4056], ["H", "2i", 0.0881, 0.5048, 0.3856], ["H", "2i", 0.089, 0.509, 0.1357], ["H", "2i", 0.1339, 0.0345, 0.0343], ["H", "2i", 0.1224, 0.08, 0.3554], ["H", "2i", 0.2797, 0.2508, 0.0405], ["H", "2i", 0.3897, 0.1211, 0.436], ["H", "2i", 0.3997, 0.3873, 0.3818], ["H", "2i", 0.4158, 0.3586, 0.1965], ["H", "2i", 0.4066, 0.8745, 0.6918], ["H", "2i", 0.4566, 0.0512, 0.1087], ["H", "2i", 0.498, 0.9125, 0.2421], ["Br", "2i", 0.0767, 0.1513, 0.7069], ["Br", "2i", 0.2256, 0.5227, 0.7549], ["Br", "2i", 0.2884, 0.7565, 0.427], ["Br", "2i", 0.3287, 0.7264, 0.0822]], "relaxed_in": "r²SCAN+rVV10", "starting_structure": "a measured one from the Crystallography Open Database"}, "values": {"refractive_index_at_long_wavelengths": 1.77, "electronic_permittivity": 3.12, "refractive_index_at_589_nm": 1.79, "refractive_index_at_589_nm_by_polarisation": {"along b": 1.73, "at 5° from c": 1.8, "nearly perpendicular to the bc plane": 1.85}, "birefringence_at_long_wavelengths": 0.111, "birefringence_at_589_nm": 0.12, "abbe_number": 41, "onset_of_direct_absorption_at_1_per_μm_eV": 4.71, "onset_above_band_gap_eV": 0.07, "onset_of_direct_absorption_at_10_per_μm_eV": 5.44, "direct_absorption_at_589_nm_per_μm": 0, "efficiency_of_an_ideal_solar_cell_0.5_μm_thick_by_direct_absorption_percent": 0.0}, "ground_state": {"method": "r²SCAN+rVV10", "program": "dft", "energy_above_hull_meV_per_atom": 89, "magnetic_order": "none"}, "notes_on_the_results": {"notes": ["Every transition is moved up by 1.04 eV, which makes the least direct gap 4.68 eV, as in HSE06. The band gap in HSE06 is 4.64 eV, and without phonons nothing is absorbed between the two.", "The transition across r²SCAN+rVV10's least direct gap, at Γ, is weak: its Kane energy 2|p|²/m is 0.10 eV, as a mean over polarisations. The first transition at that point whose mean Kane energy is 1 eV or more lies 1.48 eV higher.", "Some polarisation reaches 1 per μm at 4.68 eV, and at 4.84 eV all of them do, a spread of 0.16 eV. The first polarisation lies at 16° from c and the last at 50° from a, 86° apart.", "Up to 12 eV, the mean ε₂, smoothed by 0.1 eV, has 6 peaks, of which the lowest in energy and the most prominent are 0.39 at 5.0 eV, 2.6 at 7.5 eV, 3.1 at 8.9 eV and 4.1 at 11.0 eV."]}, "run_times": {"this_property": ["HSE06 single point with band energies (54 atoms, 12 k-points, bands at 7 k-points): 54 s on 16 vCPUs (Intel Xeon).", "r²SCAN+rVV10 single point with independent-particle optics (54 atoms, 36 k-points, 215 bands, k·p interpolation between the k-points): 24 s on 16 vCPUs (AMD EPYC).", "r²SCAN+rVV10 single point with independent-particle optics (54 atoms, 36 k-points, 1 k-point for the optics, 84 empty bands): 34 s on 16 vCPUs (Intel Xeon).", "Together these used 30 vCPU-minutes."]}}